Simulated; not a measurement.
{"formula": "GeS2", "space_group": "P2_1/c", "property": "relaxed structure and ground state", "method": {"name": "rVV10", "program": "VASP 6.6.1", "in_general": "The crystal is relaxed with density functional theory in VASP, a plane-wave PAW code, using rVV10, a nonlocal van der Waals functional, with spin. DFT starts from a learned potential's guess (PET-MAD or PET-OMat) where that lies near the starting structure, and from the starting structure too where the guess goes far. A few collinear magnetic orders are tried wherever a moment survives, and the relaxation keeps the starting symmetry unless such an order lowers it. All this is at 0 K, for perfectly ordered crystals, without zero-point energy, spin–orbit coupling or a Hubbard U. VASP gives the energies, forces and stresses, and our own optimiser moves the atoms and the cell, with the stress corrected for the finite cutoff."}, "structure": {"cell": {"a": 6.805, "b": 16.347, "c": 11.183, "beta": 91.31}, "sites": [["Ge", "4e", 0.1522, 0.1537, 0.2734], ["Ge", "4e", 0.1841, 0.6908, 0.7792], ["Ge", "4e", 0.3196, 0.1472, 0.7175], ["Ge", "4e", 0.3431, 0.501, 0.6975], ["S", "4e", 0.061, 0.1645, 0.5918], ["S", "4e", 0.1776, 0.6769, 0.2198], ["S", "4e", 0.1831, 0.6107, 0.6141], ["S", "4e", 0.2209, 0.0374, 0.3775], ["S", "4e", 0.267, 0.1134, 0.0925], ["S", "4e", 0.3286, 0.2434, 0.862], ["S", "4e", 0.326, 0.0214, 0.8045], ["S", "4e", 0.4295, 0.6602, 0.9109]], "relaxed_in": "rVV10", "starting_structure": "a measured one from the Crystallography Open Database", "before_relaxation": {"space_group": "P2_1/c", "cell": {"a": 6.72, "b": 16.101, "c": 11.436, "beta": 90.88}, "sites": [["Ge", "4e", 0.157, 0.1531, 0.2787], ["Ge", "4e", 0.1734, 0.6927, 0.7777], ["Ge", "4e", 0.3286, 0.1514, 0.7202], ["Ge", "4e", 0.3396, 0.5026, 0.7057], ["S", "4e", 0.0728, 0.1681, 0.6], ["S", "4e", 0.1687, 0.6773, 0.2141], ["S", "4e", 0.1767, 0.6091, 0.6236], ["S", "4e", 0.221, 0.037, 0.3774], ["S", "4e", 0.2708, 0.1126, 0.1067], ["S", "4e", 0.3274, 0.2436, 0.8631], ["S", "4e", 0.3339, 0.0255, 0.7989], ["S", "4e", 0.4211, 0.6684, 0.902]]}}, "values": {"volume_Å3_per_atom": 25.91, "density_g_per_cm3": 2.92, "formation_energy_eV_per_atom": -0.309, "band_gap_eV": 1.99, "least_direct_gap_eV": 1.99, "magnetic_order": "none"}, "measured": ["Measured at an unlisted temperature: a = 6.720 Å, b = 16.101 Å, c = 11.436 Å and β = 90.88° (Dittmar and Schäfer, Acta Crystallographica B 31, 2060, 1975; COD 2106673). The relaxed volume is 0.5% larger. In the measured cell, the relaxed fractional coordinates put every atom within 0.18 Å of its measured place."], "notes_on_the_results": {"notes": ["Relaxed GeS₂: space group P2_1/c, 48 atoms in the primitive cell, 25.91 Å³ per atom, 2.92 g/cm³", "Neighbours: Ge1, Ge2, Ge3 and Ge4 have 4 S at 2.25 to 2.29 Å [GeS₄ tetrahedron, angles 95 to 116°]. S1, S2, S3, S4, S5, S6, S7 and S8 have 2 Ge at 2.25 to 2.29 Å (82 to 102° apart). The shortest Ge–Ge distance is 2.98 Å.", "The strongest bonds, judged by their lengths, form layers, and the shortest contact between those is S–S at 3.37 Å.", "DFT ends in this structure both from the starting structure and from a learned potential's guess.", "Formation energy: −0.309 eV per atom, from Ge (space group Fd-3m) and orthorhombic S₈ (space group Fddd).", "Magnetism: no moments survive from a start with parallel spins.", "Band gap (rVV10): 1.99 eV, direct, at Γ."]}, "run_times": {"this_calculation": ["The learned potential PET-MAD, first guess at the structure, which DFT may not use (48 atoms): 14 s on 4 vCPUs (Intel Xeon).", "VASP, rVV10 single point, 2 runs (48 atoms, spin-polarised, light settings): 3.9 min (4 k-points) and 5.5 min (6 k-points) on 32 vCPUs (Intel Xeon).", "The learned potential PET-OMat, finite-difference Hessian to precondition DFT's relaxation, 4 runs (48 atoms): 17 to 26 s each on 4 vCPUs (AMD EPYC), summing to 85 s.", "VASP, rVV10 relaxation, 4 runs (48 atoms): from 14 min (4 k-points, 5 steps) to 43 min (24 k-points, 6 steps) on 32 vCPUs, summing to 1.7 h.", "VASP, rVV10 single point with band energies (48 atoms, 8 k-points, bands at 39 k-points): 21 min on 32 vCPUs (AMD EPYC).", "Together these used 71 vCPU-hours."]}}